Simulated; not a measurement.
{"formula": "YHf4Ru5", "space_group": "P4/mmm", "property": "Mössbauer parameters", "of": {"nucleus": "99Ru"}, "method": {"name": "r²SCAN", "program": "dft", "known_error": "In our tests its isomer shifts missed 11 measured ones by 0.06 mm/s on average, of a range of 1.9."}, "notes": ["The parameters are for atoms at rest. Velocities are for the γ ray of 89.4 keV. The coupling is eQVzz, for the excited level's tabulated quadrupole moment Q of +231 mb (Stone, IAEA, INDC(NDS)-0833, 2021). A site's number counts its element's sites in the structure's order.", "The isomer shift is against Ru metal, from the density at the nucleus by a straight line that is fitted to the measured shifts of 11 sites. Four of those are complex ions, which we calculated in salts of our own choice. We haven't compared this nucleus's calculated couplings with measured ones.", "Spin–orbit coupling is left out, which can move the gradients at and beside Hf. In our tests it moved some heavy elements' by next to nothing, and Bi's in Bi₂Se₃ by over half."], "structure": {"cell": {"a": 3.253, "c": 16.431}, "sites": [["Y", "1a", 0, 0, 0], ["Hf", "2g", 0, 0, 0.2039], ["Hf", "2g", 0, 0, 0.4015], ["Ru", "1d", 0.5, 0.5, 0.5], ["Ru", "2h", 0.5, 0.5, 0.1137], ["Ru", "2h", 0.5, 0.5, 0.306]], "relaxed_in": "r²SCAN", "starting_structure": "a calculated one from the Open Quantum Materials Database"}, "values": {"sites": {"Ru1": {"isomer_shift_mm_per_s": -0.12, "quadrupole_coupling_mm_per_s": -0.13, "Vzz_1e21_V_per_m2": -1.72, "asymmetry": 0, "Vzz_axis": "along c"}, "Ru2": {"isomer_shift_mm_per_s": -0.09, "quadrupole_coupling_mm_per_s": 0.26, "Vzz_1e21_V_per_m2": 3.36, "asymmetry": 0, "Vzz_axis": "along c"}, "Ru3": {"isomer_shift_mm_per_s": -0.12, "quadrupole_coupling_mm_per_s": -0.12, "Vzz_1e21_V_per_m2": -1.49, "asymmetry": 0, "Vzz_axis": "along c"}}, "mean_isomer_shift_mm_per_s": -0.11}, "ground_state": {"method": "r²SCAN", "program": "dft", "energy_above_hull_meV_per_atom": 0, "magnetic_order": "none"}, "notes_on_the_results": {"notes": ["By Löwdin's projections, Ru1's d orbitals hold 7.42 electrons, and dxy + dx²−y² − (dxz + dyz)/2 − dz² is 0.00, with z along the axis of Vzz; Ru2's d orbitals hold 7.48 electrons, and dxy + dx²−y² − (dxz + dyz)/2 − dz² is +0.01, with z along the axis of Vzz; Ru3's d orbitals hold 7.43 electrons, and dxy + dx²−y² − (dxz + dyz)/2 − dz² is 0.00, with z along the axis of Vzz. These counts move charge from anions to cations, so they compare only between sites with like neighbours, and to about 0.03 electron. A positive imbalance makes Vzz more positive, but uneven p orbitals, which aren't counted, often outweigh it."]}, "run_times": {"this_property": ["r²SCAN single point with electric field gradients, 2 runs (10 atoms): 9 s (1,176 k-points) and 14 s (2,352 k-points) on 16 vCPUs (AMD EPYC).", "r²SCAN single point (10 atoms, 484 k-points): 22 s on 4 vCPUs (AMD EPYC).", "Together these used 7.6 vCPU-minutes."]}}